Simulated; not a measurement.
{"formula": "BiOBr", "space_group": "P4/nmm", "property": "relaxed structure and ground state", "method": {"name": "vdW-DF-cx", "program": "VASP 6.6.1", "in_general": "The crystal is relaxed with density functional theory in VASP, a plane-wave PAW code, using vdW-DF-cx, a nonlocal van der Waals functional, with spin. DFT starts from a learned potential's guess (PET-MAD or PET-OMat) where that lies near the starting structure, and from the starting structure too where the guess goes far. A few collinear magnetic orders are tried wherever a moment survives, and the relaxation keeps the starting symmetry unless such an order lowers it. All this is at 0 K, for perfectly ordered crystals, without zero-point energy, spin–orbit coupling or a Hubbard U. VASP gives the energies, forces and stresses, and our own optimiser moves the atoms and the cell, with the stress corrected for the finite cutoff.", "caveats": ["Spin–orbit coupling, which is left out, may narrow this gap. In our tests on 266 insulators with bismuth, pooled over methods from PBE and r²SCAN to hybrids and G₀W₀, it took 0.45 eV off the gap in the median, and up to 1.7."]}, "values": {"volume_Å3_per_atom": 20.76, "density_g_per_cm3": 8.13, "formation_energy_eV_per_atom": -1.213, "band_gap_eV": 2.11, "least_direct_gap_eV": 2.3, "magnetic_order": "none"}, "structure": {"origin_choice": 2, "cell": {"a": 3.926, "c": 8.083}, "sites": [["Bi", "2c", 0.25, 0.25, 0.1553], ["O", "2a", 0.75, 0.25, 0], ["Br", "2c", 0.25, 0.25, 0.655]], "relaxed_in": "vdW-DF-cx", "starting_structure": "a measured one from the Crystallography Open Database", "before_relaxation": {"space_group": "P4/nmm", "origin_choice": 2, "cell": {"a": 3.916, "c": 8.077}, "sites": [["Bi", "2c", 0.25, 0.25, 0.154], ["O", "2a", 0.75, 0.25, 0], ["Br", "2c", 0.25, 0.25, 0.653]]}}, "measured": ["Measured at an unlisted temperature: a = 3.916 Å and c = 8.077 Å (Wyckoff, Crystal Structures, volume 1, 1963; COD 9009161). The relaxed volume is 0.6% larger. In the measured cell, the relaxed fractional coordinates put every atom within 0.02 Å of its measured place."], "notes_on_the_results": {"notes": ["Relaxed BiOBr: space group P4/nmm, 6 atoms in the primitive cell, 20.76 Å³ per atom, 8.13 g/cm³", "Neighbours: Bi has 4 O at 2.33 Å and 4 Br at 3.17 Å [BiO₄Br₄ square antiprism]. O has 4 Bi at 2.33 Å. Br has 4 Bi at 3.17 Å. The shortest Bi–Bi distance is 3.74 Å.", "The strongest bonds, judged by their lengths, form layers, and the shortest contact between those is Br–Br at 3.74 Å.", "Formation energy: −1.213 eV per atom, from rhombohedral Bi (space group R-3m), O₂ molecules and solid Br₂ (space group Cmce).", "Magnetism: no moments survive from a start with parallel spins.", "Band gap (vdW-DF-cx): 2.11 eV, indirect, from a point near k = (0.41, 0, 0.5) to Z. The least direct gap is 2.30 eV, at Z. Spin–orbit coupling, which is left out, may narrow this gap. In our tests on 266 insulators with bismuth, pooled over methods from PBE and r²SCAN to hybrids and G₀W₀, it took 0.45 eV off the gap in the median, and up to 1.7. Here k is in the reciprocal axes of the conventional cell."]}, "run_times": {"this_calculation": ["VASP, vdW-DF-cx single point (6 atoms, 75 k-points, spin-polarised, light settings): 30 s on 16 vCPUs (AMD EPYC).", "The learned potential PET-OMat, finite-difference Hessian to precondition DFT's relaxation, 2 runs (6 atoms): 15 s each on 4 vCPUs (AMD EPYC).", "VASP, vdW-DF-cx relaxation, 2 runs (6 atoms): 1.7 min (192 k-points, 3 steps) and 3.6 min (75 k-points, 5 steps) on 16 vCPUs.", "VASP, vdW-DF-cx single point with band energies (6 atoms, 64 k-points, bands at 88 k-points): 60 s on 16 vCPUs (AMD EPYC).", "Together these used 1.8 vCPU-hours."]}}